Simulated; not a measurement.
{"formula": "Mg3Si2", "space_group": "P4/mbm", "property": "electric field gradients and quadrupole couplings", "method": {"name": "r²SCAN", "program": "dft", "known_error": "In our tests on 74 crystals, 83 quadrupole couplings of various elements lay typically 10% from the measured ones, and within 25% four times in five, though small ones can be far off."}, "notes": ["The gradients are for atoms at rest. Vzz is the tensor's principal value of largest size. A coupling is the size of eQVzz/h, for the isotope's tabulated quadrupole moment Q (Stone, IAEA, INDC(NDS)-0833, 2021). A site's number counts its element's sites in the structure's order."], "caution": "Some of these results are doubtful; see the notes after them.", "structure": {"cell": {"a": 6.885, "c": 4.013}, "sites": [["Mg", "2a", 0, 0, 0], ["Mg", "4h", 0.1772, 0.6772, 0.5], ["Si", "4g", 0.3803, 0.8803, 0]], "relaxed_in": "r²SCAN", "starting_structure": "a calculated one from the Open Quantum Materials Database"}, "values": {"sites": {"Mg1": {"Vzz_1e21_V_per_m2": 1.41, "asymmetry": 0.0, "Vzz_axis": "along c", "isotope": "25Mg", "quadrupole_coupling_size_MHz": 6.79, "highest_NQR_line_MHz": 2.04}, "Mg2": {"Vzz_1e21_V_per_m2": 0.37, "asymmetry": 0.14, "Vzz_axis": "at right angles to c", "isotope": "25Mg", "quadrupole_coupling_size_MHz": 1.8, "highest_NQR_line_MHz": 0.537}, "Si": {"Vzz_1e21_V_per_m2": 1.18, "asymmetry": 0.75}}}, "ground_state": {"method": "r²SCAN", "program": "dft", "energy_above_hull_meV_per_atom": 125, "magnetic_order": "none"}, "notes_on_the_results": {"notes": ["At Si, a coarser mesh of k-points may change the gradient by up to a quarter, or by 0.04 × 10²¹ V/m² where it is small."]}, "run_times": {"this_property": ["r²SCAN single point with electric field gradients (10 atoms, 2,106 k-points): 8 s on 16 vCPUs (AMD EPYC).", "r²SCAN single point with electric field gradients (10 atoms, 980 k-points): 14 s on 4 vCPUs (AMD EPYC).", "Together these used 3.1 vCPU-minutes."]}}